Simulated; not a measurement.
{"formula": "Ti3FeNi2", "space_group": "P4/mmm", "property": "electric field gradients and quadrupole couplings", "method": {"name": "r²SCAN", "program": "our DFT code", "known_error": "In our tests on 74 crystals, none a known magnet or with a U, 83 quadrupole couplings lay typically 10% from the measured ones, but small ones can be far off, and in four salts with nearly degenerate d orbitals Fe's Mössbauer splittings were mostly 1.6 to 3 times too large."}, "notes": ["The gradients are for atoms at rest. Vzz is the tensor's principal value of largest size. A coupling is the size of eQVzz/h, for the isotope's tabulated quadrupole moment Q (Stone, IAEA, INDC(NDS)-0833, 2021). A site's number counts its element's sites in the structure's order.", "The gradient at Ni is less sure than the known error says. In our repeats of gradients over 0.3 × 10²¹ V/m² that passed our other checks, our DFT code's and VASP's sizes differed by over a quarter at 17 of 48 sites of Ni and 12 of 44 of Ir, against 4% of all others.", "The gradients are those of the magnetic state, whose order, uneven filling of the orbitals or slight distortion can give a site a gradient or an asymmetry that the structure's symmetry forbids. Where it makes a site's atoms differ, the largest is given. An NQR line leaves out the hyperfine field of that order, which would split it.", "The remaining notes are on the crystal's structure and ground state.", "r²SCAN puts the magnetic metals Cr, Fe and Co too low in energy beside many of their compounds, so one that has been made can seem unstable, most of all where that element is among its competing phases.", "r²SCAN can give a metal moments that are too large, or that the real one lacks, and can choose the wrong order."], "caution": "Some of these results are doubtful; see the notes after them.", "values": {"sites": {"Ti1": {"Vzz_1e21_V_per_m2": 0.06, "asymmetry": 0.0, "Vzz_axis": "along c", "isotope": "49Ti", "quadrupole_coupling_size_MHz": 0.338, "highest_NQR_line_MHz": 0.072}, "Ti2": {"Vzz_1e21_V_per_m2": 0.54, "asymmetry": 0.0, "Vzz_axis": "along c", "isotope": "49Ti", "quadrupole_coupling_size_MHz": 3.24, "highest_NQR_line_MHz": 0.695}, "Fe": {"Vzz_1e21_V_per_m2": 0.32, "asymmetry": 0.0}, "Ni": {"Vzz_1e21_V_per_m2": -1.12, "asymmetry": 0.0, "isotope": "61Ni", "quadrupole_coupling_size_MHz": 4.41, "highest_NQR_line_MHz": 2.2}}}, "structure": {"cell": {"a": 2.944, "c": 9.217}, "sites": [["Ti", "1a", 0, 0, 0], ["Ti", "2g", 0, 0, 0.3396], ["Fe", "1d", 0.5, 0.5, 0.5], ["Ni", "2h", 0.5, 0.5, 0.1817]], "relaxed_in": "r²SCAN", "starting_structure": "a calculated one from the Alexandria database"}, "ground_state": {"method": "r²SCAN", "program": "our DFT code", "energy_above_hull_meV_per_atom": 39, "magnetic_order": "ferrimagnetic"}, "notes_on_the_results": {"notes": ["At Ti1, a coarser mesh of k-points changes the gradient by 44%.", "At Fe and Ni, a coarser mesh of k-points may change the gradient by up to a quarter, or by 0.04 × 10²¹ V/m² where it is small."]}, "run_times": {"this_property": ["Our DFT code, r²SCAN single point with electric field gradients, 2 runs (6 atoms, spin-polarised): 41 s (2,250 k-points) and 84 s (4,704 k-points) on 16 vCPUs (AMD EPYC)."]}}